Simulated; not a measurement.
{"molecule": "YI2(OH)", "what": "The cross section and rate for the ionisation of hydroxodiiodoyttrium by electrons, with its polarisability, in the gas", "formula": "HI2OY", "ligands": {"OH": "hydroxo"}, "about": "Each species is calculated as one molecule in vacuum, in its lowest form found. Molecules are chosen to fill series, and some have never been made.", "series": ["The ions of MI2(OH), in the gas", "The ions of Y(OH)X2, in the gas", "The ions of YI₃₋ₙ(OH)ₙ, in the gas"], "method": {"structure": "The lowest form found of the neutral, a singlet, from starts that the learned potential OrbMol-v2 proposed. It was relaxed in ωB97X-D3(BJ), in PySCF.", "cross_section": "The binary-encounter-Bethe (BEB) model of Kim and Rudd (Phys. Rev. A 50, 3954), a formula with no fitted constant, on the binding and kinetic energies of Hartree–Fock orbitals from PySCF 2.15.1. Those are in def2-TZVP. The level with the largest share (93%) of the orbital that ωB97X-D3(BJ)'s ion lacks is moved to ωB97M-V's vertical ionisation energy, as is any that lies above that, and the others keep Hartree–Fock's energies, which are often too deep. The rates depend strongly on those levels, so they're rougher than the peak. It's the total over all the ions that a collision gives, but leaves out excitation followed by autoionisation. Orbitals of like energies are listed together. Atoms beyond Ne have that basis uncontracted, and SBKJC core potentials, after Huo and Kim (Chem. Phys. Lett. 319, 576). Ionisation from those cores is left out.", "on_G₀W₀'s_levels": "The same sum, on ωB97X-D3(BJ)'s orbitals in that basis, with their binding energies from PySCF's G₀W₀ (density-fitted, by analytic continuation), and with no level moved. Each estimates a band of the photoelectron spectrum, without spin–orbit coupling, though beyond about 20 eV a real band often breaks up into satellites. Levels that DFT puts deeper than 40 eV only keep DFT's energies, and are marked so. A level's make-up is Löwdin's, in the free atoms' orbitals.", "dipole_and_polarisability": "ωB97M-V without its VV10 term, in PySCF, with all electrons in x2c-TZVPPall and diffuse functions. The polarisability is the electronic part alone, from the dipole in small static fields."}, "checks_against_measurements": ["On 1 measured peak cross section of a transition metal's compound, BEB on Hartree–Fock's levels is off by 0.30 Å² (2.0%), but that is too few to judge. BEB on G₀W₀'s levels is off by 9.7%.", "The rates, and the cross sections away from the peak, aren't checked.", "On 23 measured first photoelectron bands of transition metals' compounds (mostly closed shells), G₀W₀ is off by a mean of 0.25 eV (2.6%) and at most 0.7 eV, which passes the limit of 5% that was set beforehand. Their deeper levels aren't checked.", "On 16 measured polarisabilities (of hydrides, halides, three metallocenes and OsO4), ωB97M-V is off by a mean of 0.31 Å³ (3.6%), which passes the limit of 6% that was set beforehand, as do its trends. It had no case like this one, so this counts as unchecked."], "vertical_ionisation_energy_eV": {"ωB97M-V": 9.45, "PBE0-D3(BJ)": 9.04, "r²SCAN-D4": 8.88, "B2GP-PLYP-D3(BJ)": 9.25, "CCSD(T)": 9.45}, "Hartree–Fock_orbitals_[binding_eV,kinetic_eV,electrons]": [[9.9, 13.1, 2, "moved to the ionisation energy"], [10.2, 12.4, 6], [10.7, 16.4, 2], [11.4, 14.5, 2], [13.9, 55.2, 4], [18.3, 55.1, 2], [23.6, 10.9, 4], [34.0, 65.2, 2], [37.1, 36.3, 4], [38.4, 45.0, 2], [62.3, 24.4, 2], [559.2, 794.4, 2]], "BEB_cross_section_Å²": {"10 eV": 0.13, "12 eV": 1.97, "15 eV": 5.18, "20 eV": 9.27, "30 eV": 13.7, "50 eV": 16.2, "70 eV": 16.1, "100 eV": 15.0, "200 eV": 11.2, "500 eV": 6.33, "1000 eV": 3.78}, "its_peak": {"eV": 58, "Å²": 16.3}, "BEB_rate_coefficient_for_Maxwellian_electrons_m³_per_s": {"kT = 2 eV": {"value": 8.8e-16, "with_the_methods'_highest_and_lowest_ionisation_energies": [8.8e-16, 1e-15]}, "kT = 3 eV": {"value": 6.3e-15, "with_the_methods'_highest_and_lowest_ionisation_energies": [6.3e-15, 6.9e-15]}, "kT = 5 eV": {"value": 3.5e-14, "with_the_methods'_highest_and_lowest_ionisation_energies": [3.5e-14, 3.7e-14]}, "kT = 10 eV": {"value": 1.5e-13, "with_the_methods'_highest_and_lowest_ionisation_energies": [1.5e-13, 1.5e-13]}}, "on_G₀W₀'s_levels": {"G₀W₀_levels_[binding_eV,kinetic_eV,electrons,make-up]": [[9.6, 13.7, 2, "96% I 5p"], [9.9, 12.7, 6, "91% I 5p"], [10.2, 17.9, 2, "88% I 5p"], [10.8, 14.9, 2, "82% I 5p"], [12.4, 55.1, 4, "87% O 2p"], [16.7, 56.8, 2, "68% O 2p"], [20.3, 11.1, 4, "90% I 5s"], [29.8, 71.8, 2, "63% O 2s"], [33.7, 36.2, 4, "99% Y 4p"], [34.1, 38.9, 2, "84% Y 4p"], [55.2, 24.5, 2, "98% Y 4s", "DFT's"], [522.9, 793.8, 2, "100% O 1s", "DFT's"]], "BEB_cross_section_Å²": {"10 eV": 0.167, "12 eV": 2.41, "15 eV": 5.96, "20 eV": 10.3, "30 eV": 15.1, "50 eV": 17.8, "70 eV": 17.7, "100 eV": 16.4, "200 eV": 12.2, "500 eV": 6.85, "1000 eV": 4.09}, "its_peak": {"eV": 58, "Å²": 17.9}, "BEB_rate_coefficient_for_Maxwellian_electrons_m³_per_s": {"kT = 2 eV": 1.1e-15, "kT = 3 eV": 7.4e-15, "kT = 5 eV": 3.9e-14, "kT = 10 eV": 1.6e-13}, "agreement": "Its first level, at 9.59 eV, is 1% below ωB97M-V's vertical ionisation energy without its spin–orbit shift. Its peak is 10% above that on Hartree–Fock's levels, and its rate at kT = 3 eV is 16% above theirs."}, "in_ωB97M-V": {"dipole_moment_D": 3.08, "mean_polarisability_Å³": 17.0}, "atoms_in_ωB97X-D3(BJ)_Å": "Y 0.000 0.000 0.000; I -0.683 1.126 -2.460; I 2.536 -1.022 0.559; O -1.384 -0.087 1.410; H -2.052 -0.135 2.090", "run_times": ["ωB97X-D3(BJ) relaxations of a neutral species, with its vibrations, and its single points in four functionals and with spin–orbit coupling, and its ions at that structure, its Hartree–Fock orbitals and its dipole in small fields, in PySCF (5 atoms): 552 s on 8 vCPUs (AMD EPYC).", "ωB97X-D3(BJ) single points of a neutral and its cation, with the neutral's Hartree–Fock orbitals and G0W0 levels, in PySCF (5 atoms): 41 s on 4 vCPUs (Intel Xeon)."]}